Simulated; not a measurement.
{"formula": "Ce15B8N25", "space_group": "R-3c", "property": "a calculation that gave no result", "of": "a lanthanide's 4f levels, the gap with them, and whether a valence holds", "method": {"name": "r²SCAN+U on the 4f shell, starting from the crystal as relaxed in r²SCAN", "program": "our DFT code", "settings": {"U": 5, "valence": 3}, "in_general": "The crystal is recalculated, unmoved, with U on the 4f electrons, their spins usually parallel, without spin–orbit coupling or multiplets. Gaps are mostly too narrow: at U = 5 eV, EuO gets 0.3 eV in its measured cell, against 0.9 measured (Steeneken, arXiv:1203.6771), and less if relaxed without U. Trivalent ions' 4f levels lie too low against anions' states (empty ones by 1.5–2.5 eV in four oxides), widening Ce³⁺'s gaps. Our DFT code or VASP gives the states and their weights on the 4f shell, and our own scripts steer the shell to its valence and read the levels from those weights."}, "notes": ["Its times may leave out other runs that it had begun."], "structure": {"cell": {"a": 14.226, "c": 20.911}, "sites": [["Ce", "18e", 0.1501, 0, 0.25], ["Ce", "36f", 0.0019, 0.2612, 0.8376], ["Ce", "36f", 0.0182, 0.1605, 0.0705], ["B", "12c", 0, 0, 0.1653], ["B", "36f", 0.0257, 0.4637, 0.6266], ["N", "6b", 0, 0, 0], ["N", "36f", -0.0006, 0.2074, 0.9541], ["N", "36f", 0.0083, 0.4834, 0.4218], ["N", "36f", 0.0191, 0.1096, 0.8328], ["N", "36f", 0.0488, 0.4549, 0.8216]], "relaxed_in": "r²SCAN", "starting_structure": "a measured one from the Crystallography Open Database"}, "notes_on_the_results": {"notes": ["The electrons did not reach self-consistency."]}, "run_times": {"this_calculation": ["Our DFT code, r²SCAN+U ground state, after a search of 4f occupations in PBEsol+U, with its SCF unconverged (96 atoms, 3×3×3 k-mesh, spin-polarised): 5.3 h on 32 vCPUs (AMD EPYC)."]}}